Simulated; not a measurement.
{"formula": "Sr3GeTe4", "space_group": "Pmn2_1", "property": "lattice thermal conductivity", "of": {"temperature_K": 600}, "method": {"name": "the phonons' Boltzmann equation with three-phonon, four-phonon and isotope scattering, and wave-like tunnelling between branches, on forces from r²SCAN+rVV10", "program": "The DFT code, phono3py 4.13 and FourPhonon 1.3, with our own scripts for the force constants", "known_error": "In our tests near 300 K, some in PBEsol, crystals that were too anharmonic for this method or had imaginary modes came out at 0.3 to 4 times the measured value."}, "notes": ["The crystal is taken as perfectly ordered, and any mixing of its elements on one kind of site, as in a solid solution, would usually lower the conductivity, and greatly if their masses differ widely.", "An element's sites are numbered in the order in which the structure lists them.", "Wavevectors q are in the reciprocal axes of the conventional cell.", "The values leave out spin–orbit coupling.", "The remaining notes are on the crystal's structure and ground state.", "The gap in r²SCAN+rVV10 is typically 20 to 30% too narrow, by our tests.", "With spin–orbit coupling a gap in r²SCAN+rVV10 is usually too narrow, so it needn't be nearer the real one than the gap without."], "caution": "Some of these results are doubtful; see the notes after them.", "values": {"conductivity_W_per_m_K": null}, "structure": {"cell": {"a": 13.083, "b": 6.605, "c": 6.606}, "sites": [["Sr", "2a", 0, 0.2464, 0], ["Sr", "4b", 0.25, 0.2482, 0.4972], ["Ge", "2a", 0, 0.7878, 0.5395], ["Te", "2a", 0, 0.2075, 0.5031], ["Te", "2a", 0, 0.7496, 0.9589], ["Te", "4b", 0.2405, 0.7488, 0.498]], "relaxed_in": "r²SCAN+rVV10", "starting_structure": "a calculated one from the Alexandria database"}, "ground_state": {"method": "r²SCAN+rVV10", "program": "dft", "energy_above_hull_meV_per_atom": 57, "magnetic_order": "none"}, "notes_on_the_results": {"notes": ["The conductivity isn't settled, since in displacements as large as thermal motion's at 600 K the cubic forces are 33.2% of the harmonic ones, and we trust force constants of the lattice at rest only up to 30%. The fitted force constants give no imaginary phonon.", "Its phonons' widths are on average 26.4% of their frequencies, counting none as over 100%, where we trust this perturbation theory only up to 8%. Without four-phonon scattering, whose calculated rates are unsure once they are so high, the mean width would be 14.7%. The solution itself came to 0.51 W/(m K), as a mean over directions. That and the figures below may be far off, and count as no values. In our tests, crystals that were too anharmonic mostly came out at 0.4 to 0.9 times their measured conductivities, but CuI at 4 times. The force constants were fitted to the forces in 86 randomly displaced supercells, with Born charges found by perturbation theory with r²SCAN.", "By direction, the solution came to 0.46 W/(m K) along a, 0.55 along b and 0.50 along c.", "The heat capacity is 1.15 MJ/(m³ K). In displacements as large as classical thermal motion's, the cubic forces are 33% of the harmonic ones. The strongest bonds set that figure, which says little of a loosely held atom. Over all the modes, most of which carry little heat, the phonons' widths are on average 26.4% of their frequencies, and would be 14.7% without four-phonon scattering. Four-phonon collisions make 39% of the scattering of those that carry the heat.", "Half of the heat is carried by phonons below 65 cm⁻¹, and nine tenths below 123, in a spectrum that reaches 173. Half is carried by free paths of over 1.3 nm, in modes that hold 5.4% of the heat capacity. Half is carried by phonons that are faster than 1.5 km/s, and half by those that live longer than 0.96 ps. These medians follow whichever modes still carry the heat, so more scattering can raise them.", "By frequency, in steps of 20 cm⁻¹ from zero, the shares of the heat are 17, 18, 8, 15, 20, 9 and 9%, with 4% above 140. By branch, counted from the lowest at each wavevector, the first 6 carry 10, 16, 8, 0, 0 and 1%, and the other 42 together 65%.", "These are the 8 modes with the largest shares of the heat on this mesh of 405 wavevectors, each with its number of equivalent wavevectors, its frequency, speed and lifetime, and their joint share: branch 2 at q = (0, 1/9, 0), ×2, 8 cm⁻¹, 1.5 km/s, 120 ps, 5.9%; branch 2 at q = (1/5, 0, 0), ×2, 8 cm⁻¹, 1.5 km/s, 53 ps, 2.6%; branch 3 at q = (0, 0, 1/9), ×2, 22 cm⁻¹, 3.7 km/s, 5.6 ps, 1.8%; branch 1 at q = (1/5, 1/9, 0), ×4, 11 cm⁻¹, 1.5 km/s, 20 ps, 1.7%; branch 3 at q = (0, 1/9, 0), ×2, 22 cm⁻¹, 3.6 km/s, 4.6 ps, 1.4%; branch 2 at q = (0, 1/9, 1/9), ×4, 21 cm⁻¹, 2.5 km/s, 5.5 ps, 1.3%; branch 1 at q = (1/5, 0, 1/9), ×4, 11 cm⁻¹, 1.5 km/s, 12 ps, 1.0%; branch 2 at q = (1/5, 1/9, 0), ×4, 20 cm⁻¹, 2.6 km/s, 3.3 ps, 0.9%. The modes nearest Γ also stand for the longer waves that the mesh misses, so their shares, and those of the lowest frequencies, depend on the mesh. The four-phonon rates are sampled at random, so the lifetime and share of a mode that is scattered mostly that way can be far off.", "It would be 64% higher without four-phonon scattering, 1% higher with one isotope of each element, and the same by relaxation times, which treat every collision as resisting the flow. Tunnelling between modes gives 43% of it, or 0.22 W/(m K), which is left out of the shares of the heat above. Our own correction for the longest sound waves, which phono3py's mesh samples poorly, gives 5% of the conductivity. In grains of 100 nm, whose walls scatter every phonon, it is 0.48 W/(m K), or 94% as much. That includes 0.22 W/(m K) of tunnelling, which was calculated again with the walls' scattering added to the modes' widths. Of the heat in those grains, tunnelling aside, half is carried below 72 cm⁻¹ and nine tenths below 124, and the lowest three branches carry 28%. With tunnelling, the conductivity within such a grain is 0.44 W/(m K) along a, 0.50 along b and 0.49 along c. Tunnelling isn't calculated again for the mean values without four-phonon scattering and with one isotope of each element, but is held at 0.22 W/(m K).", "By the fitted force constants, the lowest optical mode at Γ is 31 cm⁻¹, moving the atoms mostly along c, with 58% of its kinetic energy on Te (56% on Te3) and 39% on Sr (38% on Sr2); and the lowest mode of the waves that double the cell, at q = (1/2, 0, 0), is 19 cm⁻¹, with 60% of its kinetic energy on Te (32% on Te3 and 14% on Te1) and 32% on Sr (22% on Sr2 and 10% on Sr1). Under 40 cm⁻¹ the fit can be off by tens of cm⁻¹, and can hide a weak instability. A mode can be low because its atoms are heavy, so these shares needn't show which atom is held most loosely.", "At 600 K its phonons are strongly damped. Heat then also shifts their frequencies, which is left out, and can change the value by a third or more.", "A separate calculation of its harmonic spectrum, by frozen waves, found no imaginary mode at its own wavevectors."]}, "run_times": {"this_property": ["Drawing of randomly displaced supercells: 1 s on 4 vCPUs (AMD EPYC).", "r²SCAN+rVV10 single point, 90 runs: from 11 s (48 atoms, 6 k-points) to 2.0 min (80 atoms, 2×2×2 k-mesh) on 16 vCPUs, summing to 64 min.", "r²SCAN DFPT permittivity and Born charges with their ground state (16 atoms, 24 k-points, 96-point k-mesh for the density and further k-points of its own for the field's response): 3.5 min on 16 vCPUs (Intel Xeon).", "phono3py and FourPhonon, phonon Boltzmann transport with three-phonon scattering and randomly sampled four-phonon processes, after a fit of force constants to given forces (16 atoms, 405 three-phonon q-points): 8.0 min on 16 vCPUs (AMD EPYC).", "Together these used 20 vCPU-hours."]}}